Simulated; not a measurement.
{"material": "amorphous SiO₂/largely crystalline HfO₂ with an oxide layer of 75% Tc and 25% Na", "family": "dipole layers between amorphous silica and largely crystalline hafnia", "design": {"dopant": "Na", "codopant": "Tc", "share": 75}, "added_cations_1e14_per_cm2": {"Na": 1.81, "Tc": 5.44}, "method": "Learned potentials made this structure. NEP89 quenched the two films, and PET-MAD relaxed them, and then, with every mass set to 25 u, melted the middle of the stack at 5000 K, held it at 3200 K for 4.5 ps, cooled it to 1400 K in 9 ps and then to 100 K, and relaxed it. r²SCAN at 500 eV (PAW, Γ point, dipole correction) then relaxed it for up to 12 steps, towards 0.12 eV/Å. Atoms tagged 0 stayed where the potentials put them, and those tagged 2 moved as one body. The undoped stacks' and crystalline oxides' values were calculated beforehand in the DFT code, with the same PAW files. A threshold shift is the vacuum step of a blank, which is the same stack with a layer of HfO₂, less this stack's. In trials with Tc alone, no chain of bonds joined the silica to the hafnia in 8 of 11 cells. The shift of such a cell is that of two separate faces with the oxide between them, and not of a bonded gate stack.", "check_against_measurements": "This method missed its check: for six elements, differences between mean shifts were 0.32 V off, where 0.25 was allowed and predicting no change gives 0.44. That supports a large change's direction, and not its size. The other quantities are unchecked. No measured shift was compared for Na. No measured shift was compared for Tc.", "limits": "There is no silicon channel, gate metal or fixed charge, and the layer was put at the interface by hand. The potentials have no explicit long-range electrostatics. PET-MAD's energies favour large dipoles more than r²SCAN's do, so it probably exaggerates differences between layers. The slab's free faces can set its gap. The melt's height is fixed by an assumed volume for each oxide, which the added thickness mostly repeats.", "note": "This is one small glass. Its step scatters from glass to glass by 0.6 to 1.2 V, depending on the layer, so only the mean of many is a prediction. A state's shares are as the DFT code divides it among the atoms, and another division would give other shares.", "zero_of_the_shifts": "The blank only adds HfO₂ to HfO₂, which should shift nothing, yet its vacuum step lies 0.26 ± 0.05 V from that of the stack with no layer, for an unknown cause. So the zero of these shifts is unsure by about that much, and those from the blank were mostly more negative than the measured ones.", "r2SCAN": {"vacuum_step_hafnia_less_silica_eV": 1.38, "slab_gap_eV": 0.453, "highest_filled_state_shares": {"Si": 0.0, "O": 0.94, "Hf": 0.06, "Tc": 0.0, "Na": 0.0}, "lowest_empty_state_shares": {"Si": 0.01, "O": 0.5, "Hf": 0.0, "Tc": 0.49, "Na": 0.01}, "threshold_shift_V": -3.401, "largest_force_left_eV_per_angstrom": 0.854, "dopants": {"Na": {"effective_coordination_number": 3.43, "oxygen_bond_angstrom": 2.307, "share_of_its_oxygens_on_Si": 0.14, "share_of_its_oxygens_on_Hf": 0.0}, "Tc": {"effective_coordination_number": 3.91, "oxygen_bond_angstrom": 1.714, "share_of_its_oxygens_on_Si": 0.04, "share_of_its_oxygens_on_Hf": 0.38}}, "Si_O_Si_bridges": 47, "oxygens_on_one_Si": 2, "O_O_bonds": 0}, "structure_from_the_learned_potentials": {"cell_angstrom": [10.5, 10.5, 31.0], "elements": "Si O O Si O O Si O O O O O O O O O O O Si Si O Si O O O O Si Si O O Si O O Si Si O Si O Si Si O O O O Si Si O O O O O O O Si Si O O O Si Si Si O O Si O O O Si O O O Si O Hf Hf O Hf O O O Hf O O Hf O O O O O O Hf Hf Hf O O O O Hf O Hf Hf O O Hf Hf O O Hf O Hf Hf O Hf O Hf O Hf O O O O O Hf O O Hf O O O Hf O O O O O O O O O O O Hf O Hf Tc O O O O O O Tc Tc O O O O O Tc Tc O Tc O O O Na Na O O O O O O O", "tags": "110110010111001001101111011001000100010100000111100100100011011010001010111222122112212221121211222211121221122221121111221122121121211221221112111111111111111111111111111111", "positions_angstrom": [[4.028, 9.875, 11.355], [3.592, 6.787, 9.603], [6.627, 9.704, 5.297], [9.324, 2.093, 11.618], [7.841, 5.864, 12.287], [6.718, 4.893, 7.491], [4.509, 2.993, 8.204], [5.866, 2.926, 9.098], [7.6, 8.615, 7.589], [0.047, 1.076, 12.084], [5.307, 5.951, 11.423], [6.928, 9.876, 9.94], [5.556, 5.339, 5.154], [1.045, 4.351, 5.815], [3.997, 9.801, 9.752], [8.348, 3.036, 8.154], [1.243, 9.675, 5.428], [7.382, 4.722, 10.086], [1.078, 6.035, 11.119], [0.204, 8.68, 6.205], [4.147, 8.32, 11.784], [6.925, 0.008, 11.434], [2.699, 0.13, 11.924], [0.826, 7.332, 10.136], [4.457, 6.346, 7.274], [9.102, 3.433, 12.469], [3.928, 6.816, 11.184], [7.862, 9.688, 6.374], [9.864, 2.401, 6.118], [1.147, 4.661, 10.248], [4.021, 10.445, 8.314], [7.293, 3.114, 5.706], [2.915, 6.08, 5.181], [0.822, 3.158, 9.751], [3.371, 5.82, 8.336], [4.822, 3.277, 6.625], [7.117, 3.914, 8.735], [7.896, 1.304, 11.499], [1.555, 5.878, 6.07], [6.902, 6.002, 10.974], [3.652, 4.265, 8.754], [3.831, 10.454, 5.194], [1.917, 5.953, 7.652], [3.85, 1.557, 8.403], [6.113, 4.17, 6.152], [1.341, 0.665, 11.167], [7.031, 7.274, 9.963], [10.433, 5.804, 12.23], [5.317, 0.338, 11.74], [1.891, 1.73, 6.046], [5.171, 9.845, 7.332], [1.848, 2.071, 10.458], [8.015, 0.734, 6.863], [0.844, 2.901, 6.551], [9.141, 5.022, 12.899], [9.223, 9.119, 5.696], [2.683, 10.059, 7.478], [0.941, 3.118, 8.164], [0.239, 8.697, 9.428], [7.661, 8.591, 9.24], [2.395, 0.167, 5.992], [2.558, 6.207, 11.848], [7.812, 8.438, 15.382], [8.362, 2.306, 6.684], [0.93, 10.0, 10.12], [4.749, 7.971, 5.275], [0.517, 7.113, 5.813], [4.431, 6.442, 5.66], [9.172, 8.688, 9.781], [0.293, 8.938, 7.812], [9.856, 2.629, 10.179], [5.069, 9.499, 5.733], [9.196, 4.956, 14.482], [6.265, 2.015, 21.659], [9.018, 0.55, 20.423], [3.701, 9.166, 24.027], [4.818, 7.418, 24.315], [6.183, 0.415, 25.788], [1.94, 0.59, 18.185], [3.699, 5.672, 24.027], [4.816, 0.417, 24.313], [7.674, 5.821, 16.429], [7.373, 0.148, 21.388], [7.482, 9.16, 25.416], [3.701, 2.169, 24.025], [10.176, 7.35, 22.095], [8.951, 5.664, 24.027], [6.227, 2.161, 23.829], [8.626, 0.411, 25.838], [8.024, 5.3, 20.857], [5.992, 9.208, 21.649], [2.233, 9.165, 25.42], [1.361, 5.485, 21.717], [3.377, 3.919, 25.839], [8.183, 2.476, 21.128], [10.49, 5.644, 20.085], [8.626, 3.909, 25.837], [4.816, 3.92, 24.313], [8.63, 7.413, 25.844], [7.478, 2.16, 25.414], [9.09, 7.17, 20.336], [5.311, 8.458, 14.361], [9.918, 10.24, 17.014], [2.23, 2.167, 25.415], [4.023, 4.205, 20.379], [0.934, 3.918, 25.789], [8.952, 9.16, 24.026], [0.824, 9.012, 21.683], [7.436, 7.701, 21.478], [10.07, 7.412, 24.318], [10.066, 3.912, 24.314], [0.981, 9.156, 23.836], [7.481, 5.662, 25.416], [10.3, 0.27, 22.082], [6.879, 2.575, 18.117], [3.382, 7.42, 25.846], [9.381, 3.92, 20.389], [2.17, 7.172, 17.462], [6.399, 0.28, 15.137], [5.018, 0.482, 22.196], [6.229, 9.159, 23.832], [6.189, 7.413, 25.789], [9.03, 3.985, 16.255], [5.881, 4.652, 18.098], [6.184, 3.916, 25.787], [2.23, 5.668, 25.419], [2.501, 1.013, 20.809], [0.977, 2.161, 23.831], [5.414, 3.955, 22.068], [3.488, 7.563, 20.528], [6.228, 5.663, 23.831], [7.898, 1.059, 18.768], [0.978, 5.661, 23.833], [2.776, 3.092, 18.987], [2.679, 5.77, 20.0], [3.376, 0.419, 25.838], [8.95, 2.16, 24.023], [5.138, 5.905, 20.232], [0.939, 7.412, 25.794], [0.935, 0.417, 25.789], [2.052, 8.907, 20.166], [6.374, 5.931, 21.77], [2.71, 4.005, 21.791], [10.066, 0.412, 24.314], [10.251, 0.614, 15.615], [7.323, 9.444, 12.599], [9.938, 7.501, 18.264], [9.682, 9.13, 20.23], [10.247, 2.384, 15.97], [7.46, 2.869, 16.228], [0.092, 2.074, 19.754], [6.778, 9.322, 14.406], [0.532, 6.853, 17.103], [0.233, 5.131, 16.977], [4.935, 7.444, 22.238], [2.538, 2.867, 15.318], [5.348, 7.24, 17.125], [2.244, 7.329, 22.107], [6.548, 6.19, 17.679], [4.151, 3.34, 15.425], [7.464, 7.034, 18.872], [1.838, 1.694, 19.435], [5.517, 2.614, 19.847], [0.233, 7.555, 15.604], [1.261, 0.14, 15.032], [3.64, 7.357, 15.628], [4.446, 2.665, 11.746], [4.91, 2.533, 16.78], [4.177, 5.046, 15.631], [4.884, 2.976, 13.906], [10.338, 4.075, 22.142], [4.948, 8.89, 20.068], [9.067, 0.242, 14.44], [8.546, 3.805, 18.385]]}, "structure_after_r2SCAN": {"cell_angstrom": [10.5, 10.5, 31.0], "elements": "Si O O Si O O Si O O O O O O O O O O O Si Si O Si O O O O Si Si O O Si O O Si Si O Si O Si Si O O O O Si Si O O O O O O O Si Si O O O Si Si Si O O Si O O O Si O O O Si O Hf Hf O Hf O O O Hf O O Hf O O O O O O Hf Hf Hf O O O O Hf O Hf Hf O O Hf Hf O O Hf O Hf Hf O Hf O Hf O Hf O O O O O Hf O O Hf O O O Hf O O O O O O O O O O O Hf O Hf Tc O O O O O O Tc Tc O O O O O Tc Tc O Tc O O O Na Na O O O O O O O", "tags": "110110010111001001101111011001000100010100000111100100100011011010001010111222122112212221121211222211121221122221121111221122121121211221221112111111111111111111111111111111", "positions_angstrom": [[4.006, 9.898, 11.331], [3.585, 6.806, 9.59], [6.627, 9.704, 5.297], [9.273, 2.261, 11.649], [7.823, 6.02, 12.188], [6.718, 4.893, 7.491], [4.509, 2.993, 8.204], [5.895, 2.9, 9.026], [7.6, 8.615, 7.589], [-0.041, 1.143, 11.996], [5.286, 6.018, 11.408], [6.95, 9.955, 9.94], [5.556, 5.339, 5.154], [1.045, 4.351, 5.815], [3.988, 9.782, 9.738], [8.348, 3.036, 8.154], [1.243, 9.675, 5.428], [7.349, 4.775, 10.051], [1.09, 6.089, 11.073], [0.204, 8.68, 6.205], [4.106, 8.356, 11.793], [6.92, 0.189, 11.394], [2.653, 0.168, 11.897], [0.855, 7.367, 10.069], [4.457, 6.346, 7.274], [9.094, 3.611, 12.501], [3.909, 6.849, 11.179], [7.862, 9.688, 6.374], [9.864, 2.401, 6.118], [1.212, 4.724, 10.197], [4.021, 10.445, 8.314], [7.293, 3.114, 5.706], [2.915, 6.08, 5.181], [0.817, 3.229, 9.754], [3.371, 5.82, 8.336], [4.822, 3.277, 6.625], [7.117, 3.914, 8.735], [7.831, 1.523, 11.406], [1.555, 5.878, 6.07], [6.852, 6.056, 10.917], [3.652, 4.265, 8.754], [3.831, 10.454, 5.194], [1.917, 5.953, 7.652], [3.85, 1.557, 8.403], [6.113, 4.17, 6.152], [1.265, 0.7, 11.128], [6.957, 7.336, 9.912], [10.414, 5.914, 12.13], [5.285, 0.34, 11.751], [1.891, 1.73, 6.046], [5.171, 9.845, 7.332], [1.8, 2.098, 10.452], [8.015, 0.734, 6.863], [0.844, 2.901, 6.551], [9.107, 5.23, 12.849], [9.223, 9.119, 5.696], [2.683, 10.059, 7.478], [0.941, 3.118, 8.164], [0.22, 8.714, 9.418], [7.637, 8.638, 9.242], [2.395, 0.167, 5.992], [2.538, 6.268, 11.838], [7.878, 9.555, 15.618], [8.362, 2.306, 6.684], [0.895, 10.019, 10.104], [4.749, 7.971, 5.275], [0.517, 7.113, 5.813], [4.431, 6.442, 5.66], [9.156, 8.691, 9.772], [0.293, 8.938, 7.812], [9.827, 2.818, 10.213], [5.069, 9.499, 5.733], [9.128, 5.429, 14.39], [6.35, 3.278, 21.753], [9.128, 1.78, 20.505], [3.783, 10.465, 24.039], [4.901, 8.717, 24.328], [6.266, 1.714, 25.8], [2.004, 1.873, 18.205], [3.782, 6.97, 24.039], [4.898, 1.716, 24.325], [7.591, 6.796, 16.36], [7.508, 1.436, 21.527], [7.564, 10.459, 25.428], [3.783, 3.468, 24.037], [10.271, 8.617, 22.082], [9.034, 6.963, 24.04], [6.31, 3.46, 23.842], [8.708, 1.71, 25.85], [8.139, 6.576, 20.918], [6.089, 10.496, 21.657], [2.316, 10.464, 25.432], [1.445, 6.802, 21.729], [3.459, 5.218, 25.852], [8.206, 3.74, 20.984], [10.585, 6.905, 20.058], [8.708, 5.208, 25.849], [4.898, 5.219, 24.325], [8.713, 8.712, 25.856], [7.561, 3.459, 25.426], [9.198, 8.447, 20.332], [5.542, 8.796, 14.427], [10.32, 11.068, 16.662], [2.313, 3.466, 25.428], [4.115, 5.492, 20.404], [1.017, 5.216, 25.801], [9.035, 10.459, 24.039], [0.949, 10.289, 21.69], [7.518, 8.984, 21.381], [10.152, 8.711, 24.331], [10.148, 5.211, 24.326], [1.064, 10.455, 23.848], [7.564, 6.96, 25.428], [10.425, 1.553, 22.074], [6.958, 3.593, 18.4], [3.465, 8.718, 25.858], [9.488, 5.205, 20.434], [2.111, 8.19, 17.038], [6.178, 0.936, 14.615], [5.098, 1.755, 22.197], [6.312, 10.458, 23.844], [6.271, 8.712, 25.802], [8.874, 4.948, 16.344], [5.935, 5.731, 18.249], [6.267, 5.214, 25.8], [2.313, 6.967, 25.431], [2.558, 2.309, 20.822], [1.06, 3.46, 23.844], [5.493, 5.258, 22.073], [3.609, 8.864, 20.538], [6.311, 6.962, 23.843], [8.024, 2.04, 18.766], [1.061, 6.96, 23.846], [2.818, 4.414, 19.016], [2.792, 7.085, 19.99], [3.459, 1.718, 25.85], [9.033, 3.459, 24.036], [5.277, 7.178, 20.21], [1.022, 8.711, 25.807], [1.018, 1.716, 25.801], [2.168, 10.206, 20.165], [6.47, 7.219, 21.781], [2.782, 5.321, 21.789], [10.149, 1.71, 24.326], [10.314, 1.678, 15.393], [7.493, 9.771, 12.628], [10.049, 8.708, 18.146], [9.822, 10.377, 20.203], [10.128, 3.317, 16.046], [7.304, 3.872, 16.408], [0.162, 3.351, 19.758], [6.831, 9.916, 14.376], [0.431, 7.95, 16.882], [0.07, 6.239, 16.887], [5.036, 8.74, 22.237], [2.562, 3.901, 16.106], [5.371, 8.281, 17.233], [2.339, 8.64, 22.119], [6.595, 7.226, 17.721], [4.244, 4.018, 15.966], [7.644, 8.076, 18.783], [1.904, 2.985, 19.447], [5.541, 3.78, 19.955], [-0.022, 8.544, 15.364], [1.296, 1.571, 14.516], [3.844, 7.827, 15.658], [3.441, 2.025, 13.131], [4.966, 3.223, 17.331], [4.618, 5.696, 15.828], [4.695, 3.232, 14.493], [10.438, 5.352, 22.148], [5.069, 10.173, 20.058], [9.022, 1.291, 14.322], [8.582, 4.915, 18.436]]}, "run_times": ["melt and quench of 2 cells with the learned potential PET-MAD, 64 runs (174 atoms): 2,402 to 5,936 s each on 4 vCPUs (AMD EPYC, Intel Xeon).", "r²SCAN relaxation, 128 runs (174 atoms): 200 to 1,229 s each on 16 vCPUs (AMD EPYC, Intel Xeon).", "HSE06 single point, 3 runs (174 atoms): 1,116 to 1,695 s each on 16 vCPUs (Intel Xeon)."]}